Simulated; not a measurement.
{"formula": "Y2TeS2", "space_group": "P-3m1", "property": "band gap under pressure", "method": {"name": "r²SCAN+rVV10, from cells of slightly less and more volume with the shape and atoms relaxed, at 0 K", "program": "dft", "known_error": "In our tests of r²SCAN on nine mostly stiff crystals without moments, the gap's dE/d ln V was on average 1.0 eV from the measured one and its dE/dP 7 meV per GPa, though a soft crystal's error per GPa can be many times that."}, "notes": ["The slopes leave out spin–orbit coupling, which can change them.", "The remaining notes are on the crystal's structure and ground state.", "The gap in r²SCAN+rVV10 is typically 20 to 30% too narrow, by our tests."], "caution": "Some of these results are doubtful; see the notes after them.", "structure": {"cell": {"a": 4.461, "c": 7.632}, "sites": [["Y", "2d", "1/3", "2/3", 0.2679], ["Te", "1a", 0, 0, 0], ["S", "2d", "1/3", "2/3", 0.6344]], "relaxed_in": "r²SCAN+rVV10", "starting_structure": "a calculated one from the Open Quantum Materials Database"}, "values": {"gap_slope_with_pressure_meV_per_GPa": -6.7, "gap_slope_with_log_volume_eV": 0.45, "least_direct_gap_slope_with_log_volume_eV": 1.78, "hydrostatic_bulk_modulus_GPa": 67.6}, "ground_state": {"method": "r²SCAN+rVV10", "program": "dft", "energy_above_hull_meV_per_atom": 17, "band_gap_eV": 1.89, "band_gap_with_spin_orbit_eV": 1.8, "magnetic_order": "none"}, "notes_on_the_results": {"notes": ["With 2% less and more volume (steps of 0.02 in ln V), and the shape and atoms relaxed, the pressure changes by +1.41 and −1.30 GPa, which is a bulk modulus of 67.6 GPa. Each 1% of volume changes a by 0.31% and c by 0.37%.", "The r²SCAN+rVV10 gap changes by −10 meV when squeezed and by +8 meV when stretched, so dE/d ln V is 0.45 eV and dE/dP is −6.7 meV per GPa.", "The least direct gap changes by −38 meV when squeezed and by +34 meV when stretched, so its dE/d ln V is 1.78 eV and its dE/dP is −26.4 meV per GPa.", "A slope of under 1 eV in the volume is within the method's error, so even its sign is unsure."]}, "run_times": {"this_property": ["r²SCAN+rVV10 relaxation in a fixed cell, 5 runs (5 atoms, 375 k-points): from 7 s (2 steps) to 9 s (4 steps) on 16 vCPUs, summing to 40 s.", "r²SCAN+rVV10 single point with band energies, 3 runs (5 atoms, 75 k-points, bands at 47 k-points): 9 s each on 4 vCPUs (Intel Xeon), summing to 27 s.", "Together these used 12 vCPU-minutes."]}}